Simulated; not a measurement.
{"formula": "SrRuO4", "space_group": "I4_1/amd", "property": "phonon spectrum", "method": {"name": "harmonic phonons by finite displacements in r²SCAN", "program": "The DFT code for the forces and phonopy 4.13 for the dynamical matrices, with our own scripts for the force constants, their interpolation and the sums", "known_error": "In our tests of r²SCAN on magnetic insulators, mostly with a U, the highest optical frequency at Γ, without any longitudinal shift, was typically 1% from the measured one and at worst 35% (17 crystals), and the entropy, which lacks the spins' part, up to 22% too low (4). Those tests had phonopy's usual interpolation, and not this one, which hasn't been tested against measurement. It's least sure for the softest sound waves, which it can make too stiff or too soft, and so for the displacements, above all in layers, chains or molecules."}, "notes": ["The force constants are from frozen waves at 4 distinct wavevectors, on a superlattice that is at least 12 Å across.", "The LO–TO splitting is from Born charges and ε∞ found by perturbation theory with PBEsol+U, on the crystal as relaxed in PBEsol+U, with a U of 3.5 eV on Ru, so the longitudinal modes and the highest frequency are less sure than the rest.", "The sums over the modes are given whether or not the crystal survives to each temperature, and leave out anharmonicity, thermal expansion and the spins' part.", "An instability between the calculated wavevectors could be missed, as could a weak one to a uniform strain.", "The Debye temperature is that of a Debye spectrum with the same mean frequency, and can lie far from the usual one, which rests on the sound waves.", "Wavevectors q are in the reciprocal axes of the conventional cell.", "The remaining notes are on the crystal's structure and ground state.", "r²SCAN can choose the wrong magnetic order, or give one to a crystal that really has none."], "caution": "The crystal's structure or ground state is in some doubt; see the notes after the results.", "values": {"has_imaginary_modes": false, "highest_frequency_cm-1": 879, "optical_frequencies_at_gamma_cm-1": [49, 74, 74, 97, 117, 117, 127, 133, 133, 155, 169, 174, 174, 204, 204, 210, 210, 216, 245, 268, 274, 274, 277, 303, 350, 775, 775, 790, 792, 792, 794, 855, 876], "frequencies_at_zone_boundary_cm-1": {"q = (0, 0, 1)": [30, 30, 72, 72, 90, 90, 116, 116, 121, 121, 124, 124, 169, 169, 187, 187, 192, 192, 218, 218, 236, 236, 263, 263, 268, 268, 326, 326, 768, 768, 805, 805, 831, 831, 862, 862], "q = (1/2, 0, 1/2)": [51, 64, 81, 84, 85, 89, 108, 114, 126, 133, 139, 151, 160, 162, 182, 186, 187, 198, 217, 228, 229, 251, 256, 265, 277, 294, 318, 326, 775, 776, 779, 795, 800, 855, 866, 870], "q = (1/2, 1/2, 0)": [57, 57, 89, 89, 98, 98, 100, 100, 115, 115, 134, 134, 165, 165, 172, 172, 178, 178, 230, 230, 239, 239, 261, 261, 278, 278, 330, 330, 779, 779, 798, 798, 831, 831, 862, 862]}, "dispersion_cm-1": {"(ζ, 0, 0)": {"ζ = 0": [0, 0, 0, 49, 74, 74, 97, 117, 117, 127, 133, 148, 155, 169, 174, 174, 204, 206, 210, 216, 245, 246, 268, 274, 274, 277, 303, 350, 775, 790, 792, 792, 794, 838, 855, 876], "ζ = 1/2*": [22, 46, 75, 81, 86, 89, 104, 119, 119, 123, 128, 130, 161, 169, 171, 178, 184, 197, 215, 228, 234, 251, 257, 269, 274, 278, 317, 340, 774, 783, 794, 799, 816, 838, 858, 869], "ζ = 1": [30, 30, 72, 72, 90, 90, 116, 116, 121, 121, 124, 124, 169, 169, 187, 187, 192, 192, 218, 218, 236, 236, 263, 263, 268, 268, 326, 326, 768, 768, 805, 805, 831, 831, 862, 862]}, "(ζ, ζ, 0)": {"ζ = 0": [0, 0, 0, 49, 74, 74, 97, 117, 117, 127, 133, 148, 155, 169, 174, 174, 204, 206, 210, 216, 245, 246, 268, 274, 274, 277, 303, 350, 775, 790, 792, 792, 794, 838, 855, 876], "ζ = 1/4*": [34, 41, 61, 69, 78, 89, 93, 119, 122, 125, 126, 144, 156, 168, 169, 171, 194, 197, 215, 224, 241, 249, 257, 272, 275, 279, 312, 345, 776, 784, 792, 800, 806, 838, 857, 872], "ζ = 1/2": [57, 57, 89, 89, 98, 98, 100, 100, 115, 115, 134, 134, 165, 165, 172, 172, 178, 178, 230, 230, 239, 239, 261, 261, 278, 278, 330, 330, 779, 779, 798, 798, 831, 831, 862, 862]}, "(0, 0, ζ)": {"ζ = 0": [0, 0, 0, 49, 74, 74, 97, 117, 117, 127, 133, 133, 169, 174, 174, 204, 204, 210, 210, 216, 230, 268, 274, 274, 277, 281, 303, 350, 775, 775, 790, 792, 792, 855, 860, 876], "ζ = 1/2*": [53, 53, 62, 62, 73, 91, 91, 114, 131, 132, 154, 154, 154, 182, 187, 187, 201, 201, 216, 216, 222, 256, 262, 264, 264, 296, 317, 330, 773, 773, 781, 797, 797, 858, 861, 877], "ζ = 1": [30, 30, 72, 72, 90, 90, 116, 116, 121, 121, 124, 124, 169, 169, 187, 187, 192, 192, 218, 218, 236, 236, 263, 263, 268, 268, 326, 326, 768, 768, 805, 805, 831, 831, 862, 862]}}, "density_of_states": {"bin_width_cm-1": 50, "percent_of_modes": [2, 15, 15, 17, 10, 12, 6, 0, 0, 0, 0, 0, 0, 0, 0, 11, 4, 7]}, "mean_frequency_cm-1": 318, "mean_frequency_by_element_cm-1": {"Sr": 134, "Ru": 233, "O": 385}, "debye_temperature_of_the_mean_frequency_K": 609, "widest_gap_cm-1": 418, "branch_groups": [{"branches": 28, "range_cm-1": [0, 350], "kinetic_energy_percent": {"O": 60, "Sr": 21, "Ru": 18}}, {"branches": 8, "range_cm-1": [768, 879], "kinetic_energy_percent": {"O": 89, "Ru": 11}}], "zero_point_energy_meV_per_atom": 59.1, "vibrational_free_energy_meV_per_atom": {"50 K": 59, "100 K": 56, "200 K": 41, "298 K": 18, "600 K": -90, "1000 K": -289}, "vibrational_entropy_J_per_K_mol_atoms": {"50 K": 2.7, "100 K": 8.7, "200 K": 18.9, "298 K": 26.3, "600 K": 41.4, "1000 K": 53.6}, "isochoric_heat_capacity_J_per_K_mol_atoms": {"50 K": 5.4, "100 K": 11.8, "200 K": 17.3, "298 K": 19.8, "600 K": 23.1, "1000 K": 24.2}, "isochoric_specific_heat_at_298_K_J_per_g_K": 0.471, "mean_on_site_force_constant_N_per_m": {"Sr": 108, "Ru": 690, "O": 218}, "rms_displacement_along_one_axis_at_298_K_Å": {"Sr": 0.101, "Ru": 0.097, "O": 0.137}, "rms_displacement_along_one_axis_at_0_K_Å": {"Sr": 0.042, "Ru": 0.039, "O": 0.071}, "rms_displacement_by_axis_at_298_K_Å": {"Sr": {"c": 0.086, "perpendicular to c": 0.107}, "Ru": {"c": 0.082, "perpendicular to c": 0.104}, "O": {"c": 0.115, "perpendicular to c": 0.146}}}, "structure": {"origin_choice": 2, "cell": {"a": 7.677, "c": 6.76}, "sites": [["Sr", "4a", 0, 0.75, 0.125], ["Ru", "4b", 0, 0.25, 0.375], ["O", "16h", 0, 0.0707, 0.2106]], "relaxed_in": "r²SCAN", "starting_structure": "a calculated one from the Alexandria database"}, "ground_state": {"method": "r²SCAN", "program": "dft", "energy_above_hull_meV_per_atom": 28, "magnetic_order": "antiferromagnetic"}, "notes_on_the_results": {"notes": ["For the interpolation, each force constant, apart from the dipoles' part, which is summed by Ewald's method, is shared among its pair's periodic images, with weights that fall as the seventh power of their distance, and the shares are then adjusted to meet Born and Huang's conditions of rotational invariance and zero stress. That leaves the modes at the superlattice's own wavevectors as they were calculated.", "The optical frequencies at Γ are without the shift of the longitudinal modes, which takes none above the highest.", "The zone's boundary is listed only where a wave doubles the cell. The softest mode there has 41% of its kinetic energy on Ru, 37% on Sr and 22% on O, and moves the atoms mostly perpendicular to c.", "The forces are those of its calculated antiferromagnetic order at 0 K.", "The dispersion's lines are in the reciprocal axes of the conventional cell, and run from Γ up to the wave that doubles the primitive cell. A point with * is interpolated, which is least sure for the lowest branches, and can make a real mode imaginary, or an imaginary one real. At ζ = 0 the longitudinal modes have their shift for that direction.", "The remaining notes are on the crystal's structure and ground state.", "The crystal lies 28 meV per atom above another structure of this formula, one from our own calculations in space group I4_1/a.", "Without a U, the gap in r²SCAN of a compound with moments on an open d shell can be several times too narrow.", "The ground state leaves out spin–orbit coupling, which is strong on Ru, and can change or remove the moments, and with them the order and any gap."]}, "run_times": {"this_property": ["r²SCAN single point (12 atoms, 128 k-points, spin-polarised): 32 s on 4 vCPUs (AMD EPYC).", "r²SCAN single point, 27 runs (spin-polarised): from 14 s (12 atoms, 128 k-points) to 49 s (24 atoms, 64 k-points) on 16 vCPUs, summing to 14 min.", "PBEsol+U single point, 5 runs (12 atoms, spin-polarised): from 7 s (3×3×3 k-mesh, light settings) to 21 s (192 k-points) on 4 vCPUs (AMD EPYC), summing to 60 s.", "PBEsol+U search for the lowest filling of the orbitals, 2 runs (12 atoms, 3×3×3 k-mesh, spin-polarised, light settings): 6 to 8 s each on 4 vCPUs (AMD EPYC).", "PBEsol+U relaxation (12 atoms, 45 k-points, spin-polarised, 6 steps): 21 s on 4 vCPUs (AMD EPYC).", "PBEsol+U single point with band energies, 2 runs (12 atoms, 192 k-points, spin-polarised): 24 s (bands at 10 k-points) and 31 s (bands at 36 k-points) on 4 vCPUs (AMD EPYC).", "PBEsol+U DFPT permittivity and Born charges with their ground state (12 atoms, 5×5×5 k-mesh, 6×6×6 k-mesh for the field's response in a reduced basis, 800-point k-mesh for the sum of the electric susceptibility, spin-polarised): 2.4 min on 16 vCPUs (AMD EPYC).", "phonopy, phonon spectrum and thermal properties from given force constants (12 atoms): 3 s on 4 vCPUs (AMD EPYC).", "phonopy, phonon spectrum and thermal properties from given force constants (12 atoms): 7 s on 1 vCPU (Intel Xeon).", "phonopy, phonon density of states from given force constants (12 atoms): 2 s on 1 vCPU (Intel Xeon).", "phonopy, phonon dispersion from given force constants (12 atoms): 1 s on 1 vCPU (Intel Xeon).", "Together these used 4.4 vCPU-hours."]}}